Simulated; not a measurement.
{"formula": "Sr3SiO", "space_group": "Pnma", "property": "point defect", "of": {"defect": "O on Si's site"}, "method": {"name": "r²SCAN+rVV10 supercell at one k-point, searched from several starting structures in PBEsol, corrected for its size, and set against HSE06's band edges", "program": "VASP 6.6.1, with our DFT code for the band edges and the permittivity, and pydefect 0.10.1 for the correction", "known_error": "This sort of defect wasn't checked systematically, but donors' levels deeper than 0.1 eV were 0.4 eV from measured ones on average, and anion vacancies' 0.6 eV; formation energies were 0.5 eV off for Schottky and Frenkel pairs, nearly all in halides, and a like calculation of neutral oxygen vacancies was 0.8 eV off."}, "notes": ["Charges from +2 to 0 were calculated, in a supercell of 60 atoms whose images lie 10.0 Å apart. There, at one mean-value k-point, away from Γ, VASP relaxed nine defect structures with PBEsol, and then, with r²SCAN+rVV10, the best at each charge that the defect held. A relaxation stops, often at its first step in the second functional, once it is predicted to gain under 4 meV more in the first or 8 meV in the second, and that gain is counted. One that runs out of steps may have up to 50 meV left. The size correction (after Kumagai and Oba) uses a static permittivity of 24 to 28 by axis, from our DFT code's perturbation theory with r²SCAN. That functional gives this crystal a direct gap of only 0.50 eV, so the permittivity is a rough one, from a coarse k-mesh that avoids the points of high symmetry.", "O₂ is taken as no richer than at 1000 K and 1 bar, and all else is at 0 K.", "Only the nearest neighbours are listed, so longer bonds may be left out."], "caution": "Some of these results are doubtful; see the notes after them.", "values": {"host_band_gap_eV": 0.7, "stable_charges": [1, 0], "further_charges_may_be_stable": true, "transition_levels": [{"charges": "+1/0", "above_valence_band_eV": 0.38, "below_conduction_band_eV": 0.32}], "formation_energy_with_fermi_level_at_valence_band_top_eV": {"+1": 1.6, "0": 1.99}, "formation_energy_with_fermi_level_in_mid_gap_eV": 1.96, "growth_for_these_energies": {"favours_the_defect": "most", "chemical_potentials_from_elements_at_0_K_eV": {"O": -6.08, "Si": -1.56}, "in_equilibrium_with": ["elemental Sr", "solid SrO from the Materials Project"]}, "opposite_growth": {"chemical_potentials_from_elements_at_0_K_eV": {"O": -5.9, "Si": -0.83}, "in_equilibrium_with": ["solid Sr₂Si from the Materials Project", "solid SrSi from the Materials Project"], "adds_to_formation_energy_eV": 0.54}, "unpaired_electrons": {"+1": 1, "0": 0}, "capture_of_a_carrier": {"charge_before": 0, "captures": "hole", "zero_phonon_line_eV": 0.38, "relaxation_energy_eV": 0.26, "mean_phonon_energy_meV": 30, "huang_rhys_factor": 8.7, "classical_barrier_to_nonradiative_capture_eV": 0.01, "emission_peak_if_radiative_eV": null, "emission_width_at_300_K_eV": null}}, "structure": {"cell": {"a": 7.099, "b": 10.046, "c": 7.103}, "sites": [["Sr", "4c", 0.0069, 0.25, 0.0559], ["Sr", "8d", 0.2237, 0.0289, 0.7234], ["Si", "4c", 0.4811, 0.25, -0.0042], ["O", "4a", 0, 0, 0]], "relaxed_in": "r²SCAN+rVV10", "starting_structure": "a measured one from the Crystallography Open Database"}, "ground_state": {"method": "r²SCAN+rVV10", "program": "our DFT code", "energy_above_hull_meV_per_atom": 0, "magnetic_order": "none"}, "notes_on_the_results": {"notes": ["Aligned by the mean electrostatic potential, HSE06's valence-band top lies 0.18 eV below r²SCAN+rVV10's, and its conduction-band bottom 0.06 eV above r²SCAN+rVV10's, whose gap is 0.47 eV with the supercell's settings. Unless it is said below, a deep level stays put while those edges move, so its depth changes by that edge's shift.", "At a charge of +1, with one unpaired electron and 37% of the atoms' spin on one O and one Sr, it has 5 Sr at 2.41 to 2.59 Å, where Si had 9 Sr at 3.19 to 3.76 Å (of which 5 Sr are now 4.20 to 5.08 Å away), and lies 1.7 Å off the site. At a charge of 0, it has 5 Sr at 2.36 to 2.53 Å, where Si had 9 Sr at 3.19 to 3.76 Å (of which 5 Sr are now 4.19 to 5.12 Å away), and lies 1.8 Å off the site.", "At a charge of +2 it or the atoms near it can rearrange, but the best such structure that was found misses being stable by 0.26 eV where it comes nearest: it has 4 Sr at 2.49 to 2.55 Å, where Si had 9 Sr at 3.19 to 3.76 Å (of which 5 Sr are now 4.40 to 4.98 Å away), and lies 1.4 Å off the site.", "At a charge of 0 the defect can capture a hole from the valence-band top, which frees 0.38 eV. The atoms then move, by 2.4 amu^½ Å in mass-weighted distance, and give 0.26 eV to phonons, so the emission peaks at 0.12 eV. Of that relaxation, 0.11 eV is the correction for the cell's size, mostly for the ions' polarisation beyond it. The motion and its forces are only those within the cell. By the forces that set off that motion, the phonons' mean energy is 30 meV, and so the Huang–Rhys factor is 8.7. That makes the band 0.21 eV wide at half its height in the cold, and 0.29 eV at 300 K. The two states' parabolas cross 0.01 eV up, which is the classical barrier to capture without light. Any error in HSE06's gap passes into these energies. Stiff modes rule the phonons' mean energy, so the Huang–Rhys factor is a lower bound. By these energies so much of what the capture frees goes to phonons that it would hardly give light, so its peak and width are only for information. In our tests in GaN, this method's emission peaks were 0.15 to 0.9 eV too low.", "No run was made at a negative charge, since the search stops where PBEsol shows no level of the defect's own for more electrons, so such a state isn't ruled out.", "These numbers aren't settled, and are only for information. With the Fermi level at the valence-band top, the formation energy came out at 1.87 eV at a charge of +2.", "The remaining notes are on the crystal's structure and ground state.", "In r²SCAN+rVV10, a gap as narrow as this crystal's is often half the real one, or less."]}, "run_times": {"this_property": ["Our DFT code, r²SCAN single point, 2 runs (20 atoms): 13 s (24 k-points) and 24 s (72 k-points) on 4 vCPUs (AMD EPYC).", "Our DFT code, r²SCAN single point with band energies (20 atoms, 54 k-points, bands at 74 k-points): 15 s on 16 vCPUs (AMD EPYC).", "Our DFT code, r²SCAN single point with band energies, 2 runs (20 atoms): 17 s (54 k-points, bands at 5 k-points) and 17 s (32 k-points, bands at 4 k-points) on 4 vCPUs (AMD EPYC).", "Our DFT code, HSE06 single point (20 atoms, 32 k-points): 62 s on 32 vCPUs (AMD EPYC).", "Our DFT code, r²SCAN DFPT permittivity and Born charges with their ground state (20 atoms, 3×3×3 k-mesh): 3.2 min on 16 vCPUs (AMD EPYC).", "Our DFT code, r²SCAN DFPT Γ-point phonons with their ground state (20 atoms, 3×3×3 k-mesh): 28 min on 16 vCPUs (AMD EPYC).", "pydefect, finite-size charge corrections, 8 runs: 2 to 3 s each on 4 vCPUs (AMD EPYC), summing to 19 s.", "Its runs, timed or not, include those on the perfect crystal, and any on an element, but not those behind its hull of competing phases."]}}